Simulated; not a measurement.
{"formula": "Na4Au2AsP", "space_group": "Amm2", "property": "relaxed structure and formation energy", "method": {"name": "r²SCAN", "program": "dft", "known_error": "On compounds other than oxides and halides in our tests, it missed measured formation enthalpies by 0.06 eV per atom and volumes by 1.6% on average. Its competing phases and elements may have used any of our builds. Put on one zero, their energies agreed within 0.13 meV per atom in nine of ten, but about one magnetic run in fifty ended in another state."}, "notes": ["A learned potential took the relaxation's first steps, and DFT finished it. No distortion of lower symmetry was looked for, except any that an order of spins or orbitals brings, so the crystal may be unstable against one.", "The values with spin–orbit coupling rest on a further run, with no atom moved. All the others leave it out.", "The hull is built from a list of measured and predicted phases of these elements, in the same method. Most of those were relaxed by a learned potential and then loosely by DFT, which in a few left the potential's cell as it was.", "In our tests the cohesive energies of 22 transition metals missed by 0.4 eV per atom on average, and a compound carries its elements' errors in proportion.", "A label such as Na1 counts that element's sites, in the structure's order.", "Our list of phases has no other structure of this formula, so none was compared.", "With spin–orbit coupling a gap in r²SCAN is usually too narrow, so it needn't be nearer the real one than the gap without."], "caution": "Some of these results are doubtful; see the notes after them.", "structure": {"cell": {"a": 5.741, "b": 8.718, "c": 6.989}, "sites": [["Na", "4d", 0, 0.1789, 0], ["Na", "4e", 0.5, 0.1787, 0.3002], ["Au", "4c", 0.25, 0, 0.6603], ["As", "2a", 0, 0, 0.3642], ["P", "2b", 0.5, 0, 0.9346]], "relaxed_in": "r²SCAN", "before_relaxation": {"source": "a calculated one from the Open Quantum Materials Database", "space_group": "Amm2", "cell": {"a": 5.829, "b": 8.769, "c": 6.945}, "sites": [["Na", "4d", 0, 0.1808, 0], ["Na", "4e", 0.5, 0.1806, 0.2982], ["Au", "4c", 0.2497, 0, 0.6588], ["As", "2a", 0, 0, 0.3595], ["P", "2b", 0.5, 0, 0.9349]]}}, "values": {"formation_energy_eV_per_atom": -0.58, "energy_above_hull_meV_per_atom": 0, "cohesive_energy_eV_per_atom": 2.76, "band_gap_eV": 0.55, "gap_is_direct": false, "least_direct_gap_eV": 0.59, "density_g_per_cm3": 5.62, "volume_Å3_per_atom": 21.86, "magnetic_order": "none", "formation_energy_with_spin_orbit_eV_per_atom": -0.582, "band_gap_with_spin_orbit_eV": 0.43, "least_direct_gap_with_spin_orbit_eV": 0.49, "dimensions_of_bonding": 3, "is_polar": true, "nearest_neighbours_Å": {"Au–P": 2.39, "Au–As": 2.52, "Na–P": 2.95, "Na–As": 2.96}, "neighbours": {"Na1": "2 As at 2.96 and 2.99 Å, 1 Na at 3.12 Å, 2 Au at 3.18 Å and 2 P at 3.30 Å [NaAs₂P₂, with angles of 83, 114, 121 and 140°]", "Na2": "2 P at 2.95 and 2.99 Å, 1 Na at 3.12 Å, 4 Au (2 at 3.29 and 2 at 3.30 Å) and 2 As at 3.30 Å", "Au": "1 P at 2.39 Å, 1 As at 2.52 Å (P–Au–As 178°) and 2 Au at 2.87 Å", "As": "2 Au at 2.52 Å (69° apart) and 8 Na (2 at 2.96, 2 at 2.99 and 4 at 3.30 Å)", "P": "2 Au at 2.39 Å (74° apart) and 8 Na (2 at 2.95, 2 at 2.99 and 4 at 3.30 Å)"}, "lowest_mixture_of_other_formulas": [{"formula": "Na2AuAs", "space_group": "Cmcm", "share_of_atoms": 0.5, "formation_energy_eV_per_atom": -0.589, "structure_is_from": "the Materials Project"}, {"formula": "Na2AuP", "space_group": "Cmcm", "share_of_atoms": 0.5, "formation_energy_eV_per_atom": -0.573, "structure_is_by_analogy": true}], "energy_above_that_mixture_meV_per_atom": 0}, "notes_on_the_results": {"notes": ["With a gap as narrow as this crystal's, r²SCAN can put the wrong valley lowest, as it does in Ge.", "Through its 2 As and 2 P, each Na shares a face with 1 Na, edges with 6 Na, and corners with 13 Na (Na–As/P–Na 77 to 164°). That count leaves out Au.", "The formation energy is relative to bcc Na, fcc Au, black As (not its usual form) and black P (measured enthalpies usually start from red P or else from white P, which lies higher).", "No moments survive from a start with parallel spins.", "The band gap is indirect, from the zone-boundary point k = (0, 1, 0) to Γ. The least direct gap lies at the zone-boundary point k = (0, 1, 0). Here k is in the reciprocal axes of the conventional cell.", "At its size, the gap in r²SCAN is typically 20 to 40% too narrow, by our tests, and can be under half the real one."]}, "run_times": {"relaxation_and_ground_state": ["The learned potential PET-MAD, first guess at the structure, which DFT may not use (8 atoms): 14 s on 4 vCPUs (Intel Xeon).", "r²SCAN single point, 4 runs (8 atoms): from 9 s (72 k-points) to 15 s (256 k-points) on 4 vCPUs (Intel Xeon), summing to 49 s.", "r²SCAN relaxation (8 atoms, 5×5×5 k-mesh, 5 steps): 16 s on 4 vCPUs (Intel Xeon).", "r²SCAN relaxation (8 atoms, 240 k-points, 5 steps): 7 s on 16 vCPUs (AMD EPYC).", "r²SCAN single point with band energies, 2 runs (8 atoms, 144 k-points): 17 s (bands at 16 k-points) and 45 s (bands at 133 k-points) on 4 vCPUs (Intel Xeon).", "r²SCAN+SOC single point with band energies, 2 runs (8 atoms, 72 k-points): 5 s (bands at 10 k-points) and 35 s (with a search for the band edges over many further k-points) on 16 vCPUs (AMD EPYC).", "Together these used 22 vCPU-minutes."]}}